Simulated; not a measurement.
{"formula": "CsLu7Se11", "space_group": "Cmce", "property": "relaxed structure and ground state", "method": {"name": "rev-vdW-DF2", "program": "VASP 6.6.1", "in_general": "The crystal is relaxed with density functional theory in VASP, a plane-wave PAW code, using rev-vdW-DF2, a nonlocal van der Waals functional, with spin. DFT starts from a learned potential's guess (PET-MAD or PET-OMat) where that lies near the starting structure, and from the starting structure too where the guess goes far. A few collinear magnetic orders are tried wherever a moment survives, and the relaxation keeps the starting symmetry unless such an order lowers it. All this is at 0 K, for perfectly ordered crystals, without zero-point energy, spin–orbit coupling or a Hubbard U. VASP gives the energies, forces and stresses, and our own optimiser moves the atoms and the cell, with the stress corrected for the finite cutoff."}, "values": {"volume_Å3_per_atom": 28.13, "density_g_per_cm3": 6.92, "formation_energy_eV_per_atom": -1.818, "band_gap_eV": 1.36, "least_direct_gap_eV": 1.47, "magnetic_order": "none"}, "structure": {"cell": {"a": 15.844, "b": 13.845, "c": 19.489}, "sites": [["Cs", "8f", 0, 0.0859, 0.0947], ["Lu", "8c", 0.25, 0.25, 0], ["Lu", "8d", 0.3747, 0, 0], ["Lu", "8f", 0, 0.094, 0.6751], ["Lu", "16g", 0.1265, 0.1742, 0.3288], ["Lu", "16g", 0.2462, 0.082, 0.8405], ["Se", "8e", 0.25, 0.2592, 0.25], ["Se", "8f", 0, 0.0767, 0.4114], ["Se", "8f", 0, 0.2378, 0.2459], ["Se", "16g", 0.1238, 0.1646, 0.5819], ["Se", "16g", 0.1255, 0.1698, 0.9177], ["Se", "16g", 0.1284, 0.001, 0.7472], ["Se", "16g", 0.2478, 0.0857, 0.4171]], "relaxed_in": "rev-vdW-DF2", "starting_structure": "a measured one from the Crystallography Open Database", "before_relaxation": {"space_group": "Cmce", "cell": {"a": 15.849, "b": 13.858, "c": 19.509}, "sites": [["Cs", "8f", 0, 0.0869, 0.0931], ["Lu", "8c", 0.25, 0.25, 0], ["Lu", "8d", 0.3752, 0, 0], ["Lu", "8f", 0, 0.0953, 0.6754], ["Lu", "16g", 0.1266, 0.1742, 0.3281], ["Lu", "16g", 0.2456, 0.0816, 0.8405], ["Se", "8e", 0.25, 0.2606, 0.25], ["Se", "8f", 0, 0.0756, 0.4104], ["Se", "8f", 0, 0.237, 0.2459], ["Se", "16g", 0.1244, 0.1634, 0.5818], ["Se", "16g", 0.1264, 0.1703, 0.9175], ["Se", "16g", 0.1288, 0.0015, 0.7468], ["Se", "16g", 0.2468, 0.0861, 0.417]]}}, "measured": ["Measured at an unlisted temperature: a = 15.849 Å, b = 13.858 Å and c = 19.509 Å (Lin et al., Inorganic Chemistry, 2012; COD 4328907). The relaxed volume is 0.2% smaller. In the measured cell, the relaxed fractional coordinates put every atom within 0.04 Å of its measured place."], "notes_on_the_results": {"notes": ["Relaxed CsLu₇Se₁₁: space group Cmce, 76 atoms in the primitive cell, 28.13 Å³ per atom, 6.92 g/cm³", "Neighbours: Cs has 11 Se at 3.62 to 4.15 Å. Lu1, Lu2, Lu3 and Lu4 have 6 Se at 2.71 to 2.90 Å [LuSe₆ octahedron, angles 84 to 98°]. Lu5 has 6 Se at 2.72 to 2.85 Å and 1 Lu at 3.53 Å [LuSe₆ octahedron, angles 85 to 96°]. Se1 has 4 Lu (2 at 2.75 and 2 at 2.82 Å). Se2 has 5 Lu (2 at 2.84 and 3 at 2.90 Å). Se3 has 3 Lu (1 at 2.71 and 2 at 2.72 Å) and 1 Cs at 3.62 Å. Se4 and Se6 have 4 Lu at 2.78 to 2.85 Å and 1 Cs at 3.88 to 3.98 Å. Se5 has 3 Lu (1 at 2.72, 1 at 2.77 and 1 at 2.78 Å) and 2 Cs at 4.07 and 4.15 Å. Se7 has 4 Lu (1 at 2.76, 2 at 2.79 and 1 at 2.86 Å) and 1 Cs at 4.00 Å.", "Formation energy: −1.818 eV per atom, from bcc Cs (space group Im-3m), hcp Lu (space group P6_3/mmc) and trigonal Se (space group P3_121).", "Magnetism: no moments survive from a start with parallel spins.", "Band gap (rev-vdW-DF2): 1.36 eV, indirect, from Γ to the zone-boundary point k = (1, 0, 0). The least direct gap is 1.47 eV, at Γ. Here k is in the reciprocal axes of the conventional cell."]}, "run_times": {"this_calculation": ["The learned potential PET-MAD, first guess at the structure, which DFT may not use (76 atoms): 16 s on 4 vCPUs (AMD EPYC).", "VASP, rev-vdW-DF2 single point, 2 runs (76 atoms): 32 min (4 k-points, spin-polarised, light settings) and 67 min (16 k-points) on 32 vCPUs.", "The learned potential PET-OMat, finite-difference Hessian to precondition DFT's relaxation (76 atoms): 17 s on 4 vCPUs (Intel Xeon).", "VASP, rev-vdW-DF2 relaxation (76 atoms, 4 k-points, 11 steps): 4.5 h on 32 vCPUs (Intel Xeon).", "VASP, rev-vdW-DF2 single point with band energies (76 atoms, 8 k-points, bands at 20 k-points): 2.6 h on 32 vCPUs (AMD EPYC).", "Together these used 279 vCPU-hours."]}}